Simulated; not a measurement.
{"formula": "PbCl2", "space_group": "Pnma", "property": "lattice thermal conductivity", "of": {"temperature_K": 300}, "method": {"name": "the phonons' Boltzmann equation with three-phonon, four-phonon and isotope scattering, and wave-like tunnelling between branches, on forces from r²SCAN+rVV10", "program": "The DFT code, phono3py 4.13 and FourPhonon 1.3, with our own scripts for the force constants", "known_error": "In our tests near 300 K, some in PBEsol, crystals that were too anharmonic for this method or had imaginary modes came out at 0.3 to 4 times the measured value."}, "notes": ["An element's sites are numbered in the order in which the structure lists them.", "Wavevectors q are in the reciprocal axes of the conventional cell.", "The vibrations are calculated without spin–orbit coupling, which can shift them with such heavy atoms.", "The remaining notes are on the crystal's structure and ground state.", "Without spin–orbit coupling, the gap in r²SCAN+rVV10 of a halide of Tl or Pb is typically about 10% too narrow.", "With spin–orbit coupling a gap in r²SCAN+rVV10 is usually too narrow, so it needn't be nearer the real one than the gap without."], "caution": "Some of these results are doubtful; see the notes after them.", "structure": {"cell": {"a": 7.564, "b": 4.52, "c": 9.05}, "sites": [["Pb", "4c", 0.2382, 0.25, 0.0966], ["Cl", "4c", 0.0207, 0.25, 0.8382], ["Cl", "4c", 0.1422, 0.25, 0.4247]], "relaxed_in": "r²SCAN+rVV10", "starting_structure": "a measured one from the Crystallography Open Database"}, "values": {"conductivity_W_per_m_K": null}, "ground_state": {"method": "r²SCAN+rVV10", "program": "dft", "energy_above_hull_meV_per_atom": 0, "magnetic_order": "none"}, "notes_on_the_results": {"notes": ["The conductivity isn't settled, since at 300 K the calculated widths of its phonons are on average 11.0% of their frequencies, and we trust this perturbation theory only up to 8%. The fitted force constants give no imaginary phonon.", "The solution itself came to 0.63 W/(m K), as a mean over directions. That and the figures below may be far off, and count as no values. In our tests, crystals that were too anharmonic mostly came out at 0.4 to 0.9 times their measured conductivities, but CuI at 4 times. The force constants were fitted to the forces in 118 randomly displaced supercells, with Born charges found by perturbation theory with r²SCAN.", "By direction, the solution came to 0.60 W/(m K) along a, 0.80 along b and 0.49 along c.", "The heat capacity is 1.55 MJ/(m³ K). In displacements as large as classical thermal motion's, the cubic forces are 23% of the harmonic ones. The strongest bonds set that figure, which says little of a loosely held atom. Over all the modes, most of which carry little heat, the phonons' widths are on average 11.0% of their frequencies. Four-phonon collisions make 19% of the scattering of those that carry the heat.", "Half of the heat is carried by phonons below 27 cm⁻¹, and nine tenths below 133, in a spectrum that reaches 226. Half is carried by free paths of over 3.9 nm, in modes that hold 1.6% of the heat capacity. Half is carried by phonons that are faster than 1.3 km/s, and half by those that live longer than 3.7 ps. These medians follow whichever modes still carry the heat, so more scattering can raise them.", "By frequency, in steps of 20 cm⁻¹ from zero, the shares of the heat are 37, 25, 14, 5, 3, 5, 3, 4 and 3%, with 2% above 180. By branch, counted from the lowest at each wavevector, the first 6 carry 22, 19, 13, 3, 4 and 4%, and the other 30 together 35%.", "These are the 8 modes with the largest shares of the heat on this mesh of 637 wavevectors, each with its number of equivalent wavevectors, its frequency, speed and lifetime, and their joint share: branch 3 at q = (0, 0, 1/7), ×2, 15 cm⁻¹, 2.8 km/s, 21 ps, 2.8%; branch 3 at q = (0, 1/13, 0), ×2, 16 cm⁻¹, 2.7 km/s, 17 ps, 2.5%; branch 1 at q = (0, 1/13, 0), ×2, 8 cm⁻¹, 1.4 km/s, 57 ps, 2.2%; branch 2 at q = (0, 0, 1/7), ×2, 8 cm⁻¹, 1.4 km/s, 70 ps, 2.2%; branch 2 at q = (1/7, 1/13, 1/7), ×8, 16 cm⁻¹, 1.6 km/s, 13 ps, 2.1%; branch 2 at q = (1/7, 1/13, 0), ×4, 11 cm⁻¹, 1.3 km/s, 32 ps, 1.9%; branch 1 at q = (1/7, 1/13, 1/7), ×8, 12 cm⁻¹, 1.2 km/s, 20 ps, 1.9%; branch 1 at q = (1/7, 0, 1/7), ×4, 13 cm⁻¹, 1.6 km/s, 21 ps, 1.8%. The modes nearest Γ also stand for the longer waves that the mesh misses, so their shares, and those of the lowest frequencies, depend on the mesh. The four-phonon rates are sampled at random, so the lifetime and share of a mode that is scattered mostly that way can be far off.", "It would be 16% higher without four-phonon scattering, the same with one isotope of each element, and 1% lower by relaxation times, which treat every collision as resisting the flow. Tunnelling between modes gives 37% of it, or 0.23 W/(m K), which is left out of the shares of the heat above. Our own correction for the longest sound waves, which phono3py's mesh samples poorly, gives 8% of the conductivity. In grains of 100 nm, whose walls scatter every phonon, it is 0.58 W/(m K), or 92% as much. That includes 0.23 W/(m K) of tunnelling, which was calculated again with the walls' scattering added to the modes' widths. Of the heat in those grains, tunnelling aside, half is carried below 32 cm⁻¹ and nine tenths below 142, and the lowest three branches carry 48%. With tunnelling, the conductivity within such a grain is 0.56 W/(m K) along a, 0.74 along b and 0.44 along c. Tunnelling isn't calculated again for the mean values without four-phonon scattering and with one isotope of each element, but is held at 0.23 W/(m K).", "By the fitted force constants, the lowest optical mode at Γ is 26 cm⁻¹, moving the atoms mostly along b, with 93% of its kinetic energy on Pb; and the lowest mode of the waves that double the cell, at q = (0, 0, 1/2), is 19 cm⁻¹, moving the atoms mostly along a, with 78% of its kinetic energy on Pb and 22% on Cl (11% on Cl1 and 11% on Cl2). Under 40 cm⁻¹ the fit can be off by tens of cm⁻¹, and can hide a weak instability. A mode can be low because its atoms are heavy, so these shares needn't show which atom is held most loosely.", "At 300 K its phonons are strongly damped. Heat then also shifts their frequencies, which is left out, and can change the value by a third or more.", "A separate calculation of its harmonic spectrum, by frozen waves, found no imaginary mode at its own wavevectors."]}, "run_times": {"this_property": ["Drawing of randomly displaced supercells: 2 s on 4 vCPUs (AMD EPYC).", "r²SCAN+rVV10 single point, 80 runs: from 6 s (48 atoms, 4 k-points) to 14 s (60 atoms, 6 k-points) on 16 vCPUs (AMD EPYC), summing to 12 min.", "r²SCAN+rVV10 single point, 42 runs: from 10 s (60 atoms, 1 k-point) to 16 s (36 atoms, 4 k-points) on 4 vCPUs (AMD EPYC), summing to 8.8 min.", "r²SCAN DFPT permittivity and Born charges with their ground state (12 atoms, 45 k-points, further k-points of its own for the field's response): 12 s on 16 vCPUs (AMD EPYC).", "phono3py and FourPhonon, phonon Boltzmann transport with three-phonon scattering and randomly sampled four-phonon processes, after a fit of force constants to given forces (12 atoms, 637 three-phonon q-points): 4.0 min on 16 vCPUs (AMD EPYC).", "Together these used 4.8 vCPU-hours."]}}